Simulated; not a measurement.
{"formula": "NbV5Sb2", "space_group": "P-4m2", "property": "relaxed structure and formation energy", "method": {"name": "r²SCAN", "program": "dft", "known_error": "On compounds other than oxides and halides in our tests, it missed measured formation enthalpies by 0.06 eV per atom and volumes by 1.6% on average. Its competing phases and elements may have used any of our builds. Put on one zero, their energies agreed within 0.13 meV per atom in nine of ten, but about one magnetic run in fifty ended in another state."}, "notes": ["A learned potential took the relaxation's first steps, and DFT finished it. No distortion of lower symmetry was looked for, except any that an order of spins or orbitals brings, so the crystal may be unstable against one.", "The values with spin–orbit coupling rest on a further run, with no atom moved. All the others leave it out.", "The hull is built from a list of measured and predicted phases of these elements, in the same method. Most of those were relaxed by a learned potential and then loosely by DFT, which in a few left the potential's cell as it was.", "In our tests the cohesive energies of 22 transition metals missed by 0.4 eV per atom on average, and a compound carries its elements' errors in proportion.", "The states at the Fermi level are averaged over about 0.1 eV.", "A label such as V1 counts that element's sites, in the structure's order.", "The formation energy is relative to bcc Nb, bcc V and rhombohedral Sb.", "Our list of phases has no other structure of this formula, so none was compared.", "This is the lowest state found from eight collinear starts."], "structure": {"cell": {"a": 4.969, "c": 5.001}, "sites": [["Nb", "1a", 0, 0, 0], ["V", "1d", 0, 0, 0.5], ["V", "4k", 0.2501, 0.5, 0.2405], ["Sb", "2g", 0, 0.5, 0.7342]], "relaxed_in": "r²SCAN", "before_relaxation": {"source": "a calculated one from the Open Quantum Materials Database", "space_group": "P-4m2", "cell": {"a": 4.979, "c": 5.031}, "sites": [["Nb", "1a", 0, 0, 0], ["V", "1d", 0, 0, 0.5], ["V", "4k", 0.2496, 0.5, 0.242], ["Sb", "2g", 0, 0.5, 0.7349]]}}, "values": {"formation_energy_eV_per_atom": -0.258, "energy_above_hull_meV_per_atom": 35, "cohesive_energy_eV_per_atom": 4.62, "band_gap_eV": 0.0, "states_at_fermi_level_per_eV_per_atom": 0.4, "unenhanced_sommerfeld_coefficient_mJ_per_K2_per_mol_of_atoms": 0.95, "density_g_per_cm3": 7.95, "volume_Å3_per_atom": 15.44, "magnetic_order": "none", "formation_energy_with_spin_orbit_eV_per_atom": -0.256, "band_gap_with_spin_orbit_eV": 0.0, "states_at_fermi_level_with_spin_orbit_per_eV_per_atom": 0.4, "dimensions_of_bonding": 3, "is_polar": false, "nearest_neighbours_Å": {"V–V": 2.48, "Nb–V": 2.5, "V–Sb": 2.75}, "neighbours": {"Nb": "10 V (2 at 2.50 and 8 at 3.03 Å, the nearest two 180° apart) and 4 Sb at 2.82 Å", "V1": "2 Nb at 2.50 Å, 4 Sb at 2.75 Å and 8 V at 3.07 Å", "V2": "8 V (2 at 2.48 to 2.49 and 6 at 2.98 to 3.13 Å), 4 Sb (1 at 2.76, 2 at 2.78 and 1 at 2.82 Å) and 2 Nb at 3.03 Å", "Sb": "10 V at 2.75 to 2.82 Å and 2 Nb at 2.82 Å [icosahedron]"}, "lowest_mixture_of_other_formulas": [{"formula": "V3Sb", "space_group": "Pm-3n", "share_of_atoms": 0.833, "formation_energy_eV_per_atom": -0.278, "structure_is_from": "the Materials Project"}, {"formula": "Nb3Sb", "space_group": "Pm-3n", "share_of_atoms": 0.167, "formation_energy_eV_per_atom": -0.364, "structure_is_from": "the Materials Project"}], "energy_above_that_mixture_meV_per_atom": 35}, "run_times": {"relaxation_and_ground_state": ["The learned potential PET-OMat, first guess at the structure, which DFT may not use (8 atoms): 7 s on 4 vCPUs (AMD EPYC).", "r²SCAN single point, 14 runs: from 9 s (8 atoms, 250 k-points, light settings) to 43 s (16 atoms, 128 k-points, spin-polarised, light settings) on 4 vCPUs (AMD EPYC), summing to 5.3 min.", "r²SCAN single point, 5 runs (spin-polarised): from 12 s (16 atoms, 5×5×5 k-mesh, light settings) to 77 s (8 atoms, 686 k-points) on 16 vCPUs (AMD EPYC), summing to 3.3 min.", "r²SCAN relaxation, 2 runs (8 atoms): 15 s (128 k-points, 6 steps) and 21 s (320 k-points, 4 steps) on 4 vCPUs (AMD EPYC).", "r²SCAN single point with band energies (8 atoms, 360 k-points, bands at 186 k-points): 25 s on 4 vCPUs (AMD EPYC).", "r²SCAN single point with density of states (8 atoms, 128 k-points, 1,024-point k-mesh for the density of states): 14 s on 4 vCPUs (AMD EPYC).", "r²SCAN+SOC single point with density of states (8 atoms, 128 k-points, 1,024-point k-mesh for the density of states): 16 s on 16 vCPUs (AMD EPYC).", "Together these used 83 vCPU-minutes."]}}